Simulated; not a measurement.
{"formula": "KLiMgBr4", "space_group": "P2_1/m", "property": "Bader charges", "method": {"name": "r²SCAN+rVV10, with Bader's analysis of the density", "program": "our DFT code", "known_error": "In our tests on over 100 crystals, our DFT code's and VASP's mean charges of an element differed by 0.01 e in the median, and by about 0.3 e at most, in perchlorates, where our DFT code's match a calculation with all the electrons."}, "notes": ["A Bader charge is not an oxidation state: in a salt it's usually smaller, and in an alloy it also counts how the atoms share the space.", "Our own script averages the atoms' charges, and gives any maximum of the density on a bond between two like atoms of a non-metal or metalloid to those atoms.", "The remaining notes are on the crystal's structure and ground state.", "The gap of a halide in r²SCAN+rVV10 is typically 25 to 35% too narrow, by our tests."], "values": {"mean_charges_e": {"K": 0.86, "Li": 0.9, "Mg": 1.69, "Br": -0.86}, "mean_basin_volumes_Å3": {"K": 22.5, "Li": 4.0, "Mg": 6.5, "Br": 43.2}}, "structure": {"cell": {"a": 6.566, "b": 7.486, "c": 8.577, "beta": 102.19}, "sites": [["K", "2e", 0.2121, 0.25, 0.0697], ["Li", "2e", 0.2995, 0.25, 0.6593], ["Mg", "2e", 0.7958, 0.25, 0.6587], ["Br", "2e", 0.4895, 0.25, 0.4328], ["Br", "2e", 0.6164, 0.25, 0.8923], ["Br", "4f", 0.0585, 0.0037, 0.7258]], "relaxed_in": "r²SCAN+rVV10", "starting_structure": "a calculated one from the Alexandria database"}, "ground_state": {"method": "r²SCAN+rVV10", "program": "our DFT code", "energy_above_hull_meV_per_atom": 78, "magnetic_order": "none"}, "run_times": {"this_property": ["Our DFT code, r²SCAN+rVV10 single point with Bader charges (14 atoms, 90 k-points): 14 s on 16 vCPUs (Intel Xeon)."]}}